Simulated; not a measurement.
{"formula": "La2CuGeN", "space_group": "P2_1/m", "property": "relaxed structure and formation energy", "method": {"name": "r²SCAN", "program": "dft", "known_error": "On compounds other than oxides and halides in our tests, it missed measured formation enthalpies by 0.06 eV per atom and volumes by 1.6% on average. Its competing phases and elements may have used any of our builds. Put on one zero, their energies agreed within 0.13 meV per atom in nine of ten, but about one magnetic run in fifty ended in another state."}, "notes": ["A learned potential took the relaxation's first steps, and DFT finished it. No distortion of lower symmetry was looked for, except any that an order of spins or orbitals brings, so the crystal may be unstable against one.", "The hull is built from a list of measured and predicted phases of these elements, in the same method. Most of those were relaxed by a learned potential and then loosely by DFT, which in a few left the potential's cell as it was.", "In our tests the cohesive energies of 22 transition metals missed by 0.4 eV per atom on average, and a compound carries its elements' errors in proportion.", "The states at the Fermi level are averaged over about 0.1 eV.", "A label such as La1 counts that element's sites, in the structure's order.", "The formation energy is relative to double hcp La, fcc Cu, diamond Ge and N₂ molecules.", "Our list of phases has no other structure of this formula, so none was compared."], "values": {"formation_energy_eV_per_atom": -0.981, "energy_above_hull_meV_per_atom": 78, "cohesive_energy_eV_per_atom": 5.07, "band_gap_eV": 0.0, "states_at_fermi_level_per_eV_per_atom": 0.34, "unenhanced_sommerfeld_coefficient_mJ_per_K2_per_mol_of_atoms": 0.81, "density_g_per_cm3": 6.66, "volume_Å3_per_atom": 21.36, "magnetic_order": "none", "dimensions_of_bonding": 3, "is_polar": false, "nearest_neighbours_Å": {"Cu–N": 1.95, "La–N": 2.36, "Cu–Ge": 2.44}, "neighbours": {"La1": "2 N at 2.68 Å (97° apart), 3 Cu (2 at 3.09 and 1 at 3.21 Å), 4 Ge (2 at 3.18, 1 at 3.37 and 1 at 3.44 Å) and 5 La (1 at 3.57, 2 at 3.91 and 2 at 4.01 Å)", "La2": "3 N (1 at 2.36 and 2 at 2.74 Å), 3 Cu (2 at 3.17 and 1 at 3.18 Å), 3 Ge (2 at 3.23 and 1 at 3.52 Å) and 7 La at 3.57 to 4.01 Å", "Cu": "1 N at 1.95 Å, 2 Ge at 2.44 Å and 6 La at 3.09 to 3.21 Å", "Ge": "2 Cu at 2.44 Å (111° apart) and 7 La at 3.18 to 3.52 Å", "N": "1 Cu at 1.95 Å and 5 La (1 at 2.36, 2 at 2.68 and 2 at 2.74 Å) [NCuLa₅ octahedron, uneven bonds, angles 82 to 102°]"}, "lowest_mixture_of_other_formulas": [{"formula": "LaCuGe", "space_group": "P6_3/mmc", "share_of_atoms": 0.6, "formation_energy_eV_per_atom": -0.743, "structure_is_by_analogy": true}, {"formula": "LaN", "space_group": "I4mm", "share_of_atoms": 0.4, "formation_energy_eV_per_atom": -1.531, "structure_is_from": "our own calculations"}], "energy_above_that_mixture_meV_per_atom": 78}, "structure": {"cell": {"a": 6.688, "b": 4.014, "c": 8.346, "beta": 107.59}, "sites": [["La", "2e", 0.2021, 0.25, 0.3862], ["La", "2e", 0.2143, 0.25, 0.9618], ["Cu", "2e", 0.5405, 0.25, 0.753], ["Ge", "2e", 0.6769, 0.25, 0.304], ["N", "2e", 0.8469, 0.25, 0.8354]], "relaxed_in": "r²SCAN", "before_relaxation": {"source": "a calculated one from the Alexandria database", "space_group": "P2_1/m", "cell": {"a": 6.755, "b": 3.954, "c": 8.447, "beta": 107.85}, "sites": [["La", "2e", 0.1989, 0.25, 0.3839], ["La", "2e", 0.2129, 0.25, 0.963], ["Cu", "2e", 0.5406, 0.25, 0.753], ["Ge", "2e", 0.6851, 0.25, 0.3047], ["N", "2e", 0.8471, 0.25, 0.835]]}}, "notes_on_the_results": {"notes": ["Through its 2 N, La1 shares an edge with 1 La, and corners with 6 La (La–N–La 97 to 165°). Through its 3 N, La2 shares edges with 3 La, and corners with 6 La (La–N–La 94 to 165°). That count leaves out Cu and Ge.", "The LaN in the mixture lies 12 meV per atom below a measured form, which is in space group Fm-3m (COD 1537959).", "No lower state came from starting with parallel spins."]}, "run_times": {"relaxation_and_ground_state": ["The learned potential PET-MAD, first guess at the structure, which DFT may not use (10 atoms): 9 s on 4 vCPUs (AMD EPYC).", "r²SCAN single point, 2 runs (10 atoms): 9 s (144 k-points, light settings) and 28 s (50 k-points, spin-polarised) on 4 vCPUs.", "r²SCAN single point, 3 runs (10 atoms): from 10 s (144 k-points, spin-polarised, light settings) to 19 s (420 k-points) on 16 vCPUs (Intel Xeon), summing to 41 s.", "r²SCAN relaxation (10 atoms, 192 k-points, 6 steps): 24 s on 16 vCPUs (Intel Xeon).", "r²SCAN single point with band energies (10 atoms, 200 k-points, bands at 274 k-points): 20 s on 16 vCPUs (Intel Xeon).", "Together these used 26 vCPU-minutes."]}}